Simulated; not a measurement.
{"formula": "BaIrF6", "space_group": "R-3", "property": "electric field gradients and quadrupole couplings", "method": {"name": "r²SCAN", "program": "dft", "known_error": "These runs use the DFT code's usual PAW data, as the ground state did."}, "notes": ["The gradients are for atoms at rest. Vzz is the tensor's principal value of largest size. A coupling is the size of eQVzz/h, for the isotope's tabulated quadrupole moment Q (Stone, IAEA, INDC(NDS)-0833, 2021).", "Spin–orbit coupling is left out, which can move the gradients at and beside Ir. In our tests it moved some heavy elements' by next to nothing, and Bi's in Bi₂Se₃ by over half.", "The gradient at Ir depends on how its open d shell is filled, which spin–orbit coupling, left out here, can change. In our tests on four salts of Fe with nearly degenerate d orbitals, the splittings were mostly 1.6 to 3 times too large.", "The remaining notes are on the crystal's structure and ground state.", "The magnetic orders were compared without spin–orbit coupling, which is strong on Ir, and can change which is lowest.", "r²SCAN can choose the wrong magnetic order, or give one to a crystal that really has none."], "caution": "The crystal's structure or ground state is in some doubt; see the notes after the results.", "values": {"sites": {"Ba": {"Vzz_1e21_V_per_m2": -4.71, "asymmetry": 0.51, "isotope": "137Ba", "quadrupole_coupling_size_MHz": 26.9, "highest_NQR_line_MHz": 14.0}, "Ir": {"Vzz_1e21_V_per_m2": -42.3, "asymmetry": 0.07, "Vzz_axis": "towards a neighbouring F", "isotope": "191Ir", "quadrupole_coupling_size_MHz": 835, "highest_NQR_line_MHz": 418}, "F": {"Vzz_1e21_V_per_m2": 17.6, "asymmetry": 0.2}}}, "structure": {"cell": {"a": 7.387, "c": 7.267}, "sites": [["Ba", "3a", 0, 0, 0], ["Ir", "3b", 0, 0, 0.5], ["F", "18f", 0.068, 0.2318, 0.6664]], "relaxed_in": "r²SCAN", "starting_structure": "a measured one from the Crystallography Open Database"}, "ground_state": {"method": "r²SCAN", "program": "dft", "energy_above_hull_meV_per_atom": 0, "magnetic_order": "ferromagnetic", "kind_of_order_is_decided_in_this_method": false}, "notes_on_the_results": {"notes": ["By Löwdin's projections in the DFT code, Ir's d orbitals hold 6.72 electrons, and dxy + dx²−y² − (dxz + dyz)/2 − dz² is −0.60, with z along the axis of Vzz. These counts move charge from anions to cations, so they compare only between sites with like neighbours, and to about 0.03 electron. A positive imbalance makes Vzz more positive, but uneven p orbitals, which aren't counted, often outweigh it.", "The gradient at Ir is less sure than the known error says.", "The gradients are those of the magnetic state, whose order, uneven filling of the orbitals or slight distortion can give a site a gradient or an asymmetry that the structure's symmetry forbids. Where it makes a site's atoms differ, the largest is given. Vzz runs from +15.9 to +17.6 at F. An NQR line leaves out the hyperfine field of that order, which would split it.", "The remaining notes are on the crystal's structure and ground state.", "Learned potentials relaxed some other structures of this formula and put them higher, and DFT didn't calculate them, so one may still be lower.", "The magnetic order is undecided, since the lowest states are too close to rank with confidence.", "A distortion to a lower symmetry strains the crystal by up to 2.4% and shifts atoms by up to 0.02 Å, which is averaged out in the structure that is given.", "Without a U, the gap in r²SCAN of a compound with moments on an open d shell can be several times too narrow.", "We don't give the band gap with spin–orbit coupling, which is in doubt."]}, "run_times": {"this_property": ["r²SCAN single point with electric field gradients (8 atoms, 360 k-points, spin-polarised): 65 s on 4 vCPUs (Intel Xeon).", "r²SCAN single point (8 atoms, 360 k-points, spin-polarised): 17 s on 16 vCPUs (AMD EPYC).", "Together these used 8.9 vCPU-minutes."]}}